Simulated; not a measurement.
{"material": "ZrN on Si(110)", "family": "metallic compounds on silicon and germanium", "design": {"semiconductor": "Si", "face": "(110)", "contact": "ZrN"}, "name": "ZrN on Si(110)", "semiconductor": "Si", "semiconductor_face": "(110)", "contact": "ZrN", "contact_structure": "rock salt", "contact_space_group": "Fm-3m", "spin": "none, so any magnetic order is left out", "terminating_element": null, "segregated_element": null, "method": "Periodic cells of alternating semiconductor and contact, each with two interfaces and its own orientation of the contact, which takes the strain. The learned potential PET-MAD chose each cell's endings and arrangement. Our DFT code then relaxed all but the semiconductor's middle in r²SCAN (PAW, 480 eV). A barrier joins r²SCAN's Fermi level to the bulk's HSE06 band edges through the electrostatic potential in that middle, with spin–orbit coupling in the valence edge. It and the interface energy are means of the cell's two interfaces. The interface energy is against the bulk semiconductor and the strained contact, whose strain energy is the learned potential's, at the chemical potentials given, which are in the middle of any range that is left free, and against the pure element for any added atoms. That with no reservoir has each cell at the potentials that favour it least, of those that the two crystals allow. A relaxation has settled once its forces are under 0.12 eV/Å and the next step promises under 0.03 eV, or once they are under 0.35 eV/Å and two steps have gained under 0.03 eV.", "check_against_measurements": {"summary": "This method failed its comparison with measurements on such contacts. Against published barriers of 12 compound contacts on Si and Ge, half of them sputtered nitrides and most with one reading, it was 0.30 eV off (root mean square). The difference between two contacts was 0.36 eV off, which is worse than the 0.26 eV of predicting none, and had the right sign in only 7 of 18 pairs that differ by 0.2 eV or more. Three of the nitrides, including the worst miss, had an amorphous layer at the interface, which the calculation lacks, but it fails without them too. SiGe and interface energies are unchecked. So these values are this method's, and aren't known to be a real contact's.", "properties": {}}, "notes": ["every interface is clean and at 0 K; the search lets the outer 3 to 4 Å of each crystal mix, which for a reactive metal can take up most or all of the contact, as that may be only 11 Å thick", "the search is short and can miss the lowest arrangement, and the barriers have no image lowering or band bending", "the k-mesh is shifted to leave out the zone's centre, so states at a band's very edge aren't sampled; a negative barrier means that the Fermi level lies in the band, and its size is rough", "VASP supplied the band edges' small steps from the k-mesh to the true extrema, and the spin–orbit shift"], "electron_barrier_eV": 0.52, "hole_barrier_eV": 0.6, "hse06_band_gap_eV": 1.12, "interface_energy_J_per_m2": 1.65, "interface_energy_with_no_reservoir_J_per_m2": 2.39, "values_are": "means over the cells", "cells_without_a_result": 0, "barrier_standard_error_eV": 0.1, "barrier_standard_error_is": "from these cells' scatter", "chemical_potentials_against_the_elements_eV": {"Si": 0.0, "Zr": -1.94, "N": -1.94}, "cells": [{"contact_face": "(100)", "contact_strains_percent": [2.7, -3.1], "area_angstrom2": 62.8, "formula": "N36Si80Zr36", "electron_barrier_eV": 0.71, "hole_barrier_eV": 0.41, "interface_energy_J_per_m2": 1.61, "k_mesh": [4, 4, 1], "largest_force_eV_per_angstrom": 0.043, "relaxation_settled": true, "thickest_mixed_layer_angstrom": 0.0, "contact_atoms": 72, "contact_atoms_over_3.6_angstrom_from_the_semiconductors": 48, "structure_from_the_learned_potential": {"lattice_angstrom": [[3.846, 5.44, 0.0], [-7.693, 5.44, 0.0], [-0.994, 1.342, 40.349]], "species": ["N", "N", "Zr", "Zr", "Zr", "Zr", "Zr", "N", "N", "Zr", "N", "N", "N", "N", "N", "N", "N", "N", "Zr", "Zr", "Zr", "Zr", "Zr", "Zr", "Si", "Si", "Si", "Si", "Si", "Si", "Si", "Si", "Si", "Si", "Si", "Si", "Si", "Si", "Si", "Si", "Si", "Si", "Si", "Si", "Si", "Si", "Si", "Si", "Si", "Si", "Si", "Si", "Si", "Si", "Si", "Si", "Si", "Si", "Si", "Si", "Si", "Si", "Si", "Si", "Si", "Si", "Si", "Si", "Si", "Si", "Si", "Si", "Si", "Si", "Si", "Si", "Si", "Si", "Si", "Si", "Si", "Si", "Si", "Si", "Si", "Si", "Si", "Si", "Si", "Si", "Si", "Si", "Si", "Si", "Si", "Si", "Si", "Si", "Si", "Si", "Si", "Si", "Si", "Si", "Zr", "Zr", "Zr", "Zr", "Zr", "Zr", "N", "N", "N", "N", "N", "N", "N", "Zr", "N", "N", "N", "Zr", "Zr", "Zr", "Zr", "Zr", "N", "N", "N", "N", "N", "N", "N", "N", "Zr", "Zr", "Zr", "Zr", "Zr", "Zr", "N", "N", "N", "N", "N", "N", "Zr", "Zr", "Zr", "Zr", "Zr", "Zr"], "cartesian_positions_angstrom": [[-1.907, 7.494, -16.681], [-3.831, 4.761, -16.683], [-1.586, 5.225, -16.754], [-4.156, 7.032, -16.754], [0.976, 3.409, -16.744], [0.337, 7.931, -16.732], [-2.231, 9.767, -16.733], [0.662, 5.666, -16.639], [-6.4, 6.589, -16.64], [2.899, 6.129, -16.705], [-4.474, 9.304, -16.629], [-1.264, 2.951, -16.628], [0.979, 3.408, -14.563], [0.332, 7.911, -14.519], [-6.068, 4.345, -14.52], [2.902, 6.128, -14.475], [-1.609, 5.247, -14.49], [-4.129, 7.009, -14.494], [-1.888, 7.478, -14.401], [-3.851, 4.779, -14.399], [-1.271, 3.043, -14.318], [-4.466, 9.213, -14.32], [-6.344, 6.63, -14.284], [0.606, 5.625, -14.284], [2.892, 6.123, -12.631], [-1.925, 8.169, -11.646], [-3.824, 4.096, -11.641], [1.838, 2.598, -11.643], [0.111, 4.222, -11.644], [-3.932, 9.477, -11.443], [-1.813, 2.788, -11.444], [-1.946, 6.855, -9.675], [-3.805, 5.406, -9.669], [-5.739, 6.762, -9.67], [-0.014, 5.497, -9.671], [-1.901, 1.381, -9.561], [-3.854, 10.88, -9.557], [1.919, 2.702, -7.735], [0.018, 4.111, -7.738], [-1.914, 8.156, -7.706], [-3.844, 4.095, -7.709], [-1.91, 2.754, -7.664], [-3.846, 9.497, -7.666], [-1.916, 6.799, -5.777], [-5.772, 6.808, -5.784], [-1.917, 1.364, -5.764], [-3.848, 5.444, -5.776], [0.001, 0.0, -5.762], [0.009, 5.437, -5.782], [-3.846, 4.08, -3.846], [-3.846, 9.519, -3.846], [0.0, 4.08, -3.846], [-1.923, 8.159, -3.846], [1.923, 2.72, -3.846], [-1.923, 2.72, -3.846], [-1.923, 6.8, -1.923], [-5.77, 6.8, -1.923], [-1.923, 1.36, -1.923], [-3.846, 5.44, -1.923], [0.0, 0.0, -1.923], [0.0, 5.44, -1.923], [-3.846, 4.08, 0.0], [-3.846, 9.519, 0.0], [0.0, 4.08, 0.0], [-1.923, 8.159, 0.0], [1.923, 2.72, 0.0], [-1.923, 2.72, 0.0], [-1.923, 6.8, 1.923], [-5.77, 6.8, 1.923], [-1.923, 1.36, 1.923], [-3.846, 5.44, 1.923], [0.0, 0.0, 1.923], [0.0, 5.44, 1.923], [-3.846, 4.08, 3.846], [-3.846, 9.519, 3.846], [0.0, 4.08, 3.846], [-1.923, 8.159, 3.846], [1.923, 2.72, 3.846], [-1.923, 2.72, 3.846], [-1.933, 6.802, 5.781], [-5.771, 6.799, 5.761], [-1.921, 1.356, 5.777], [-3.853, 5.435, 5.764], [0.002, -0.008, 5.783], [-0.007, 5.441, 5.777], [-3.859, 4.046, 7.663], [1.922, 2.744, 7.662], [-0.009, 4.087, 7.707], [-1.925, 2.707, 7.708], [-3.843, 9.539, 7.734], [-1.941, 8.131, 7.734], [-5.765, 6.798, 9.552], [-3.869, 5.421, 9.559], [-0.035, 0.04, 9.669], [-1.911, 6.747, 9.668], [-1.968, 1.398, 9.672], [0.02, 5.387, 9.676], [-5.682, 8.197, 11.439], [-3.954, 4.017, 11.446], [-3.762, 9.64, 11.642], [-2.036, 8.017, 11.644], [-1.945, 2.706, 11.647], [0.002, 4.07, 11.648], [-4.852, 6.099, 12.626], [-2.537, 6.611, 14.285], [-7.125, 5.604, 14.284], [-5.157, 8.462, 14.318], [-4.505, 3.754, 14.328], [-0.042, 4.759, 14.402], [-1.926, 2.019, 14.403], [2.2, 5.226, 14.487], [-0.321, 6.989, 14.488], [-4.828, 6.111, 14.469], [-2.26, 4.321, 14.513], [0.294, 2.451, 14.514], [-2.907, 8.826, 14.559], [-5.147, 8.372, 16.626], [-4.83, 6.11, 16.704], [-4.51, 3.846, 16.63], [-2.59, 6.569, 16.638], [-7.068, 5.647, 16.64], [0.3, 2.471, 16.732], [-2.268, 4.307, 16.733], [-2.907, 8.829, 16.744], [-0.345, 7.013, 16.754], [2.225, 5.206, 16.754], [-0.021, 4.742, 16.681], [-1.943, 2.034, 16.686], [-2.903, 8.829, 19.035], [-0.339, 7.015, 19.045], [2.226, 5.202, 19.047], [-4.827, 6.108, 19.0], [-2.263, 4.295, 19.041], [0.302, 2.481, 19.039], [-4.505, 3.842, 19.022], [-1.943, 2.029, 19.038], [-7.073, 5.656, 19.028], [-2.584, 6.562, 19.028], [-0.02, 4.75, 19.03], [-5.151, 8.377, 19.023], [-2.582, 6.562, 21.304], [-0.018, 4.749, 21.314], [-5.147, 8.376, 21.302], [-4.504, 3.842, 21.308], [-1.94, 2.03, 21.35], [-7.07, 5.657, 21.309], [-0.339, 7.018, 21.321], [2.227, 5.203, 21.325], [-2.903, 8.83, 21.319], [-2.265, 4.298, 21.326], [0.303, 2.484, 21.32], [-4.827, 6.111, 21.312]]}, "structure_relaxed_in_r2scan": {"lattice_angstrom": [[3.846, 5.44, 0.0], [-7.693, 5.44, 0.0], [-0.991, 1.339, 40.286]], "species": ["N", "N", "Zr", "Zr", "Zr", "Zr", "Zr", "N", "N", "Zr", "N", "N", "N", "N", "N", "N", "N", "N", "Zr", "Zr", "Zr", "Zr", "Zr", "Zr", "Si", "Si", "Si", "Si", "Si", "Si", "Si", "Si", "Si", "Si", "Si", "Si", "Si", "Si", "Si", "Si", "Si", "Si", "Si", "Si", "Si", "Si", "Si", "Si", "Si", "Si", "Si", "Si", "Si", "Si", "Si", "Si", "Si", "Si", "Si", "Si", "Si", "Si", "Si", "Si", "Si", "Si", "Si", "Si", "Si", "Si", "Si", "Si", "Si", "Si", "Si", "Si", "Si", "Si", "Si", "Si", "Si", "Si", "Si", "Si", "Si", "Si", "Si", "Si", "Si", "Si", "Si", "Si", "Si", "Si", "Si", "Si", "Si", "Si", "Si", "Si", "Si", "Si", "Si", "Si", "Zr", "Zr", "Zr", "Zr", "Zr", "Zr", "N", "N", "N", "N", "N", "N", "N", "Zr", "N", "N", "N", "Zr", "Zr", "Zr", "Zr", "Zr", "N", "N", "N", "N", "N", "N", "N", "N", "Zr", "Zr", "Zr", "Zr", "Zr", "Zr", "N", "N", "N", "N", "N", "N", "Zr", "Zr", "Zr", "Zr", "Zr", "Zr"], "cartesian_positions_angstrom": [[-1.907, 7.498, -16.662], [-3.837, 4.76, -16.67], [-1.596, 5.229, -16.727], [-4.153, 7.026, -16.715], [0.972, 3.41, -16.688], [0.327, 7.933, -16.686], [-2.228, 9.766, -16.701], [0.656, 5.668, -16.627], [-6.405, 6.594, -16.634], [2.897, 6.133, -16.629], [-4.476, 9.305, -16.599], [-1.273, 2.952, -16.6], [0.971, 3.4, -14.533], [0.321, 7.911, -14.482], [-6.066, 4.344, -14.491], [2.9, 6.14, -14.414], [-1.62, 5.248, -14.472], [-4.136, 7.007, -14.452], [-1.906, 7.471, -14.378], [-3.848, 4.786, -14.38], [-1.271, 3.061, -14.269], [-4.473, 9.2, -14.31], [-6.354, 6.63, -14.192], [0.609, 5.626, -14.208], [2.861, 6.11, -12.584], [-1.925, 8.178, -11.656], [-3.814, 4.076, -11.658], [1.84, 2.609, -11.658], [0.106, 4.197, -11.663], [-3.942, 9.504, -11.416], [-1.799, 2.743, -11.409], [-1.955, 6.853, -9.682], [-3.798, 5.397, -9.682], [-5.731, 6.766, -9.671], [-0.028, 5.479, -9.676], [-1.914, 1.353, -9.522], [-3.842, 10.888, -9.523], [1.922, 2.701, -7.733], [0.01, 4.103, -7.736], [-1.908, 8.146, -7.711], [-3.849, 4.1, -7.712], [-1.922, 2.759, -7.651], [-3.837, 9.484, -7.652], [-1.914, 6.798, -5.778], [-5.772, 6.808, -5.782], [-1.919, 1.362, -5.761], [-3.848, 5.445, -5.777], [0.002, 0.0, -5.76], [0.008, 5.434, -5.782], [-3.846, 4.08, -3.846], [-3.846, 9.519, -3.846], [0.0, 4.08, -3.846], [-1.923, 8.159, -3.846], [1.923, 2.72, -3.846], [-1.923, 2.72, -3.846], [-1.923, 6.8, -1.923], [-5.77, 6.8, -1.923], [-1.923, 1.36, -1.923], [-3.846, 5.44, -1.923], [0.0, 0.0, -1.923], [0.0, 5.44, -1.923], [-3.846, 4.08, 0.0], [-3.846, 9.519, 0.0], [0.0, 4.08, 0.0], [-1.923, 8.159, 0.0], [1.923, 2.72, 0.0], [-1.923, 2.72, 0.0], [-1.923, 6.8, 1.923], [-5.77, 6.8, 1.923], [-1.923, 1.36, 1.923], [-3.846, 5.44, 1.923], [0.0, 0.0, 1.923], [0.0, 5.44, 1.923], [-3.846, 4.08, 3.846], [-3.846, 9.519, 3.846], [0.0, 4.08, 3.846], [-1.923, 8.159, 3.846], [1.923, 2.72, 3.846], [-1.923, 2.72, 3.846], [-1.931, 6.806, 5.784], [-5.772, 6.8, 5.762], [-1.922, 1.356, 5.779], [-3.851, 5.437, 5.763], [0.001, -0.009, 5.784], [-0.009, 5.441, 5.78], [-3.849, 4.042, 7.656], [1.913, 2.755, 7.655], [-0.016, 4.094, 7.716], [-1.921, 2.7, 7.716], [-3.847, 9.539, 7.737], [-1.934, 8.136, 7.738], [-5.776, 6.792, 9.529], [-3.858, 5.446, 9.528], [-0.041, 0.034, 9.676], [-1.897, 6.762, 9.682], [-1.972, 1.405, 9.688], [0.031, 5.387, 9.688], [-5.676, 8.177, 11.423], [-3.972, 4.058, 11.418], [-3.766, 9.632, 11.666], [-2.032, 8.043, 11.671], [-1.956, 2.723, 11.666], [0.0, 4.063, 11.664], [-4.795, 6.128, 12.594], [-2.538, 6.615, 14.219], [-7.114, 5.61, 14.202], [-5.15, 8.48, 14.32], [-4.504, 3.741, 14.283], [-0.024, 4.77, 14.388], [-1.929, 2.015, 14.391], [2.206, 5.233, 14.464], [-0.309, 6.992, 14.482], [-4.828, 6.101, 14.424], [-2.25, 4.329, 14.493], [0.29, 2.457, 14.502], [-2.901, 8.841, 14.543], [-5.146, 8.376, 16.61], [-4.827, 6.108, 16.641], [-4.503, 3.849, 16.612], [-2.586, 6.572, 16.638], [-7.064, 5.646, 16.647], [0.299, 2.475, 16.712], [-2.256, 4.307, 16.699], [-2.902, 8.831, 16.7], [-0.334, 7.012, 16.738], [2.223, 5.215, 16.726], [-0.022, 4.742, 16.674], [-1.938, 2.041, 16.682], [-2.9, 8.836, 19.006], [-0.345, 7.02, 19.024], [2.236, 5.2, 19.038], [-4.829, 6.106, 18.95], [-2.269, 4.299, 19.016], [0.306, 2.482, 19.005], [-4.503, 3.845, 19.0], [-1.939, 2.032, 19.006], [-7.074, 5.659, 19.028], [-2.584, 6.561, 19.018], [-0.02, 4.748, 19.0], [-5.144, 8.376, 18.986], [-2.576, 6.56, 21.274], [-0.021, 4.744, 21.292], [-5.157, 8.38, 21.26], [-4.498, 3.841, 21.283], [-1.939, 2.035, 21.349], [-7.074, 5.658, 21.294], [-0.336, 7.019, 21.28], [2.224, 5.204, 21.313], [-2.902, 8.832, 21.298], [-2.264, 4.296, 21.298], [0.307, 2.482, 21.271], [-4.829, 6.109, 21.293]]}}, {"contact_face": "(111)", "contact_strains_percent": [-1.1, -3.1], "area_angstrom2": 104.6, "formula": "N72Si142Zr60", "electron_barrier_eV": 0.31, "hole_barrier_eV": 0.81, "interface_energy_J_per_m2": 1.68, "k_mesh": [6, 2, 1], "largest_force_eV_per_angstrom": 0.051, "relaxation_settled": true, "thickest_mixed_layer_angstrom": 0.0, "contact_atoms": 132, "contact_atoms_over_3.6_angstrom_from_the_semiconductors": 84, "structure_from_the_learned_potential": {"lattice_angstrom": [[0.0, 5.44, 0.0], [-19.232, 0.0, 0.0], [7.666, -1.913, 41.529]], "species": ["N", "N", "N", "N", "N", "N", "N", "N", "N", "N", "N", "N", "Zr", "Zr", "Zr", "Zr", "Zr", "Zr", "Zr", "Zr", "Zr", "Zr", "Zr", "Zr", "N", "N", "N", "N", "N", "N", "N", "N", "N", "N", "N", "N", "Si", "Si", "Si", "Si", "Si", "Si", "Si", "Si", "Si", "Si", "Si", "Si", "Si", "Si", "Si", "Si", "Si", "Si", "Si", "Si", "Si", "Si", "Si", "Si", "Si", "Si", "Si", "Si", "Si", "Si", "Si", "Si", "Si", "Si", "Si", "Si", "Si", "Si", "Si", "Si", "Si", "Si", "Si", "Si", "Si", "Si", "Si", "Si", "Si", "Si", "Si", "Si", "Si", "Si", "Si", "Si", "Si", "Si", "Si", "Si", "Si", "Si", "Si", "Si", "Si", "Si", "Si", "Si", "Si", "Si", "Si", "Si", "Si", "Si", "Si", "Si", "Si", "Si", "Si", "Si", "Si", "Si", "Si", "Si", "Si", "Si", "Si", "Si", "Si", "Si", "Si", "Si", "Si", "Si", "Si", "Si", "Si", "Si", "Si", "Si", "Si", "Si", "Si", "Si", "Si", "Si", "Si", "Si", "Si", "Si", "Si", "Si", "Si", "Si", "Si", "Si", "Si", "Si", "Si", "Si", "Si", "Si", "Si", "Si", "Si", "Si", "Si", "Si", "Si", "Si", "Si", "Si", "Si", "Si", "Si", "Si", "Si", "Si", "Si", "Si", "Si", "Si", "N", "N", "N", "N", "N", "N", "N", "N", "N", "N", "N", "N", "Zr", "Zr", "Zr", "Zr", "Zr", "Zr", "Zr", "Zr", "Zr", "Zr", "Zr", "Zr", "N", "N", "N", "N", "N", "N", "N", "N", "N", "N", "N", "N", "Zr", "Zr", "Zr", "Zr", "Zr", "Zr", "Zr", "Zr", "Zr", "Zr", "Zr", "Zr", "N", "N", "N", "N", "N", "N", "N", "N", "N", "N", "N", "N", "Zr", "Zr", "Zr", "Zr", "Zr", "Zr", "Zr", "Zr", "Zr", "Zr", "Zr", "Zr", "N", "N", "N", "N", "N", "N", "N", "N", "N", "N", "N", "N", "Zr", "Zr", "Zr", "Zr", "Zr", "Zr", "Zr", "Zr", "Zr", "Zr", "Zr", "Zr"], "cartesian_positions_angstrom": [[-9.741, 2.899, -15.864], [-13.012, 2.94, -15.836], [-11.378, 0.292, -15.86], [-8.149, 0.213, -15.768], [-6.544, 2.908, -15.73], [-16.164, 2.968, -15.678], [-3.348, 2.95, -15.648], [-0.134, 2.972, -15.632], [-14.559, 0.295, -15.704], [-4.943, 0.249, -15.659], [-1.743, 0.287, -15.609], [-17.756, 0.298, -15.618], [-11.388, 3.876, -14.726], [-8.188, 3.806, -14.482], [-14.52, 3.919, -14.423], [-1.755, 3.891, -14.336], [-4.994, 3.852, -14.368], [-17.736, 3.906, -14.345], [-9.775, 1.033, -14.41], [-6.594, 1.083, -14.299], [-12.892, 1.196, -14.325], [-16.106, 1.173, -14.224], [-3.382, 1.138, -14.204], [-0.125, 1.162, -14.196], [-9.868, 4.627, -13.353], [-11.259, 2.161, -13.337], [-12.867, 4.81, -13.279], [-8.238, 1.932, -13.211], [-6.696, 4.696, -13.152], [-0.12, 4.765, -13.086], [-3.416, 4.741, -13.094], [-16.062, 4.778, -13.114], [-1.766, 2.05, -13.065], [-5.056, 2.02, -13.091], [-14.429, 2.094, -13.126], [-17.703, 2.067, -13.071], [-10.533, 3.388, -12.254], [-12.472, 4.336, -11.634], [-8.615, 2.448, -11.58], [-7.018, 4.129, -11.526], [-14.09, 2.693, -11.509], [-0.084, 4.179, -11.446], [-15.851, 4.193, -11.479], [-3.537, 4.154, -11.456], [-5.266, 2.626, -11.462], [-1.803, 2.652, -11.428], [-17.582, 2.672, -11.437], [-11.676, 0.144, -9.78], [-9.474, 1.213, -9.75], [-7.508, 5.382, -9.609], [-15.51, 0.04, -9.561], [-13.625, 1.426, -9.594], [-5.626, 1.334, -9.548], [-3.74, 5.431, -9.528], [-0.019, 0.014, -9.511], [-17.391, 1.387, -9.511], [-1.883, 1.368, -9.497], [-11.539, 4.122, -7.853], [-9.606, 2.686, -7.841], [-15.429, 4.111, -7.656], [-5.71, 2.7, -7.648], [-7.643, 4.013, -7.71], [-13.498, 2.793, -7.7], [-0.005, 4.085, -7.619], [-3.81, 4.064, -7.632], [-1.902, 2.733, -7.61], [-17.331, 2.751, -7.621], [-13.44, 1.379, -5.795], [-9.622, 1.379, -5.83], [-5.772, 1.333, -5.75], [-1.92, 1.348, -5.733], [-17.306, 1.36, -5.741], [-11.525, -0.018, -5.833], [-7.708, -0.017, -5.798], [-3.842, 0.004, -5.743], [0.004, 0.017, -5.733], [-15.376, 0.03, -5.75], [-11.539, 4.08, -3.846], [-7.693, 4.08, -3.846], [-3.846, 4.08, -3.846], [0.0, 4.08, -3.846], [-15.386, 4.08, -3.846], [-9.616, 2.72, -3.846], [-5.77, 2.72, -3.846], [-1.923, 2.72, -3.846], [-17.309, 2.72, -3.846], [-13.462, 2.72, -3.846], [-9.616, 1.36, -1.923], [-5.77, 1.36, -1.923], [-1.923, 1.36, -1.923], [-17.309, 1.36, -1.923], [-13.462, 1.36, -1.923], [-7.693, 0.0, -1.923], [-3.846, 0.0, -1.923], [-19.232, 0.0, -1.923], [-15.386, 0.0, -1.923], [-11.539, 0.0, -1.923], [-7.693, 4.08, 0.0], [-3.846, 4.08, 0.0], [0.0, 4.08, 0.0], [-15.386, 4.08, 0.0], [-11.539, 4.08, 0.0], [-5.77, 2.72, 0.0], [-1.923, 2.72, 0.0], [-17.309, 2.72, 0.0], [-13.462, 2.72, 0.0], [-9.616, 2.72, 0.0], [-5.77, 1.36, 1.923], [-1.923, 1.36, 1.923], [-17.309, 1.36, 1.923], [-13.462, 1.36, 1.923], [-9.616, 1.36, 1.923], [-3.846, 0.0, 1.923], [-19.232, 0.0, 1.923], [-15.386, 0.0, 1.923], [-11.539, 0.0, 1.923], [-7.693, 0.0, 1.923], [-3.846, 4.08, 3.846], [0.0, 4.08, 3.846], [-15.386, 4.08, 3.846], [-11.539, 4.08, 3.846], [-7.693, 4.08, 3.846], [-1.923, 2.72, 3.846], [-17.309, 2.72, 3.846], [-13.462, 2.72, 3.846], [-9.616, 2.72, 3.846], [-5.77, 2.72, 3.846], [-1.935, 1.374, 5.811], [-17.332, 1.361, 5.767], [-13.468, 1.349, 5.74], [-9.608, 1.339, 5.744], [-5.753, 1.358, 5.782], [-0.024, -0.004, 5.786], [-15.401, 0.014, 5.748], [-11.541, 0.005, 5.744], [-7.677, -0.007, 5.77], [-3.841, -0.018, 5.814], [-11.544, 4.06, 7.632], [-13.472, 2.727, 7.63], [-15.389, 4.08, 7.646], [-7.695, 4.041, 7.673], [-9.626, 2.707, 7.643], [-17.32, 2.748, 7.671], [-0.023, 4.095, 7.736], [-5.76, 2.694, 7.733], [-3.846, 4.088, 7.791], [-1.939, 2.705, 7.787], [-13.458, 1.35, 9.519], [-11.565, 5.429, 9.527], [-9.659, 1.327, 9.535], [-15.364, 0.012, 9.544], [-17.26, 1.38, 9.572], [-7.761, 5.402, 9.579], [-5.827, 1.278, 9.635], [-19.194, 0.067, 9.643], [-1.925, 1.387, 9.785], [-3.864, 5.399, 9.798], [-13.446, 2.711, 11.412], [-9.725, 2.689, 11.428], [-11.582, 4.066, 11.425], [-15.301, 4.09, 11.445], [-17.186, 2.746, 11.471], [-7.843, 4.036, 11.485], [-5.96, 2.651, 11.521], [-19.068, 4.134, 11.535], [-1.803, 2.866, 11.684], [-4.008, 3.928, 11.712], [-9.914, 1.404, 13.354], [-13.367, 1.427, 13.344], [-16.829, 1.452, 13.384], [-11.65, 5.338, 13.364], [-15.102, 5.365, 13.376], [-8.185, 5.323, 13.4], [-6.424, 1.382, 13.433], [-18.578, 5.386, 13.451], [-0.944, 1.625, 13.506], [-4.809, 5.175, 13.559], [-2.867, 0.684, 14.174], [-10.035, 2.007, 14.993], [-13.327, 2.023, 14.987], [-16.615, 2.053, 15.016], [-6.761, 1.98, 15.052], [-8.397, 4.737, 15.037], [-14.979, 4.774, 15.016], [-11.686, 4.751, 15.006], [-18.258, 4.818, 15.078], [-0.566, 2.139, 15.137], [-5.202, 4.706, 15.205], [-3.593, 1.911, 15.261], [-2.2, 4.885, 15.276], [-14.946, 2.938, 16.124], [-11.689, 2.915, 16.116], [-8.44, 2.903, 16.146], [-5.225, 2.878, 16.25], [-18.158, 2.992, 16.222], [-2.107, 3.04, 16.33], [-10.068, 0.171, 16.268], [-13.318, 0.187, 16.259], [-16.556, 0.225, 16.295], [-6.853, 0.158, 16.35], [-0.521, 0.268, 16.408], [-3.72, 0.197, 16.651], [-10.088, 3.775, 17.538], [-13.306, 3.787, 17.528], [-16.505, 3.823, 17.58], [-6.892, 3.777, 17.625], [-11.698, 1.102, 17.554], [-14.911, 1.124, 17.571], [-8.498, 1.106, 17.601], [-18.107, 1.164, 17.654], [-0.48, 3.857, 17.689], [-3.708, 3.779, 17.781], [-5.344, 1.133, 17.761], [-2.072, 1.171, 17.787], [-3.708, 2.019, 19.12], [-2.066, 4.736, 19.115], [-6.947, 1.996, 19.016], [-5.346, 4.71, 19.088], [-10.125, 1.993, 18.953], [-8.538, 4.711, 18.983], [-13.3, 1.999, 18.944], [-11.71, 4.71, 18.947], [-16.481, 2.02, 18.979], [-14.892, 4.724, 18.958], [-0.453, 2.035, 19.057], [-18.079, 4.748, 19.016], [-2.07, 2.908, 20.414], [-0.436, 0.198, 20.394], [-5.352, 2.898, 20.408], [-3.714, 0.178, 20.419], [-8.557, 2.9, 20.365], [-6.966, 0.181, 20.382], [-11.716, 2.894, 20.34], [-10.137, 0.173, 20.344], [-14.872, 2.902, 20.349], [-13.292, 0.175, 20.338], [-18.056, 2.917, 20.379], [-16.459, 0.188, 20.359], [-5.348, 1.08, 21.727], [-3.713, 3.799, 21.727], [-8.56, 1.08, 21.727], [-6.96, 3.8, 21.727], [-11.718, 1.081, 21.726], [-10.143, 3.801, 21.727], [-14.874, 1.081, 21.727], [-13.295, 3.801, 21.727], [-18.06, 1.08, 21.727], [-16.462, 3.8, 21.727], [-2.072, 1.079, 21.727], [-0.445, 3.8, 21.727], [-3.715, 1.98, 23.035], [-2.07, 4.691, 23.04], [-6.966, 1.979, 23.07], [-5.353, 4.701, 23.044], [-10.137, 1.988, 23.109], [-8.557, 4.7, 23.088], [-13.292, 1.986, 23.115], [-11.716, 4.707, 23.112], [-16.46, 1.972, 23.094], [-14.873, 4.698, 23.104], [-0.437, 1.961, 23.06], [-18.057, 4.683, 23.074], [-6.948, 0.164, 24.438], [-5.347, 2.89, 24.367], [-10.125, 0.169, 24.5], [-8.538, 2.89, 24.472], [-13.301, 0.163, 24.509], [-11.71, 2.892, 24.506], [-16.482, 0.142, 24.475], [-14.893, 2.877, 24.496], [-0.455, 0.125, 24.397], [-18.08, 2.852, 24.439], [-3.71, 0.14, 24.334], [-2.068, 2.862, 24.34]]}, "structure_relaxed_in_r2scan": {"lattice_angstrom": [[0.0, 5.44, 0.0], [-19.232, 0.0, 0.0], [7.672, -1.908, 41.47]], "species": ["N", "N", "N", "N", "N", "N", "N", "N", "N", "N", "N", "N", "Zr", "Zr", "Zr", "Zr", "Zr", "Zr", "Zr", "Zr", "Zr", "Zr", "Zr", "Zr", "N", "N", "N", "N", "N", "N", "N", "N", "N", "N", "N", "N", "Si", "Si", "Si", "Si", "Si", "Si", "Si", "Si", "Si", "Si", "Si", "Si", "Si", "Si", "Si", "Si", "Si", "Si", "Si", "Si", "Si", "Si", "Si", "Si", "Si", "Si", "Si", "Si", "Si", "Si", "Si", "Si", "Si", "Si", "Si", "Si", "Si", "Si", "Si", "Si", "Si", "Si", "Si", "Si", "Si", "Si", "Si", "Si", "Si", "Si", "Si", "Si", "Si", "Si", "Si", "Si", "Si", "Si", "Si", "Si", "Si", "Si", "Si", "Si", "Si", "Si", "Si", "Si", "Si", "Si", "Si", "Si", "Si", "Si", "Si", "Si", "Si", "Si", "Si", "Si", "Si", "Si", "Si", "Si", "Si", "Si", "Si", "Si", "Si", "Si", "Si", "Si", "Si", "Si", "Si", "Si", "Si", "Si", "Si", "Si", "Si", "Si", "Si", "Si", "Si", "Si", "Si", "Si", "Si", "Si", "Si", "Si", "Si", "Si", "Si", "Si", "Si", "Si", "Si", "Si", "Si", "Si", "Si", "Si", "Si", "Si", "Si", "Si", "Si", "Si", "Si", "Si", "Si", "Si", "Si", "Si", "Si", "Si", "Si", "Si", "Si", "Si", "N", "N", "N", "N", "N", "N", "N", "N", "N", "N", "N", "N", "Zr", "Zr", "Zr", "Zr", "Zr", "Zr", "Zr", "Zr", "Zr", "Zr", "Zr", "Zr", "N", "N", "N", "N", "N", "N", "N", "N", "N", "N", "N", "N", "Zr", "Zr", "Zr", "Zr", "Zr", "Zr", "Zr", "Zr", "Zr", "Zr", "Zr", "Zr", "N", "N", "N", "N", "N", "N", "N", "N", "N", "N", "N", "N", "Zr", "Zr", "Zr", "Zr", "Zr", "Zr", "Zr", "Zr", "Zr", "Zr", "Zr", "Zr", "N", "N", "N", "N", "N", "N", "N", "N", "N", "N", "N", "N", "Zr", "Zr", "Zr", "Zr", "Zr", "Zr", "Zr", "Zr", "Zr", "Zr", "Zr", "Zr"], "cartesian_positions_angstrom": [[-9.739, 2.906, -15.825], [-13.018, 2.945, -15.796], [-11.374, 0.289, -15.828], [-8.164, 0.21, -15.738], [-6.554, 2.916, -15.699], [-16.166, 2.973, -15.648], [-3.353, 2.953, -15.627], [-0.142, 2.972, -15.612], [-14.558, 0.283, -15.685], [-4.948, 0.244, -15.647], [-1.748, 0.276, -15.601], [-17.76, 0.289, -15.607], [-11.388, 3.874, -14.693], [-8.186, 3.808, -14.455], [-14.526, 3.92, -14.406], [-1.757, 3.896, -14.336], [-4.993, 3.863, -14.364], [-17.74, 3.912, -14.341], [-9.778, 1.034, -14.386], [-6.601, 1.093, -14.299], [-12.889, 1.191, -14.315], [-16.1, 1.182, -14.228], [-3.392, 1.146, -14.213], [-0.124, 1.168, -14.205], [-9.869, 4.628, -13.348], [-11.265, 2.164, -13.335], [-12.868, 4.812, -13.267], [-8.234, 1.934, -13.205], [-6.703, 4.701, -13.148], [-0.125, 4.766, -13.099], [-3.419, 4.744, -13.106], [-16.064, 4.78, -13.117], [-1.767, 2.042, -13.086], [-5.05, 2.015, -13.102], [-14.43, 2.084, -13.124], [-17.713, 2.058, -13.087], [-10.528, 3.386, -12.23], [-12.453, 4.334, -11.614], [-8.626, 2.445, -11.555], [-7.032, 4.114, -11.52], [-14.08, 2.708, -11.506], [-0.085, 4.157, -11.453], [-15.844, 4.179, -11.476], [-3.552, 4.135, -11.462], [-5.283, 2.63, -11.467], [-1.812, 2.656, -11.436], [-17.574, 2.678, -11.443], [-11.683, 0.143, -9.761], [-9.476, 1.203, -9.734], [-7.516, 5.366, -9.601], [-15.505, 0.036, -9.562], [-13.627, 1.434, -9.594], [-5.638, 1.327, -9.555], [-3.75, 5.419, -9.531], [-0.02, 0.002, -9.516], [-17.392, 1.382, -9.518], [-1.889, 1.36, -9.506], [-11.544, 4.114, -7.85], [-9.605, 2.685, -7.842], [-15.436, 4.11, -7.661], [-5.707, 2.692, -7.656], [-7.64, 4.001, -7.71], [-13.506, 2.796, -7.704], [-0.009, 4.079, -7.625], [-3.811, 4.057, -7.638], [-1.904, 2.726, -7.62], [-17.334, 2.748, -7.631], [-13.444, 1.379, -5.799], [-9.625, 1.379, -5.832], [-5.769, 1.329, -5.753], [-1.92, 1.348, -5.735], [-17.31, 1.361, -5.744], [-11.527, -0.02, -5.837], [-7.707, -0.02, -5.803], [-3.839, -0.0, -5.746], [0.003, 0.014, -5.736], [-15.381, 0.03, -5.754], [-11.539, 4.08, -3.846], [-7.693, 4.08, -3.846], [-3.846, 4.08, -3.846], [0.0, 4.08, -3.846], [-15.386, 4.08, -3.846], [-9.616, 2.72, -3.846], [-5.77, 2.72, -3.846], [-1.923, 2.72, -3.846], [-17.309, 2.72, -3.846], [-13.462, 2.72, -3.846], [-9.616, 1.36, -1.923], [-5.77, 1.36, -1.923], [-1.923, 1.36, -1.923], [-17.309, 1.36, -1.923], [-13.462, 1.36, -1.923], [-7.693, 0.0, -1.923], [-3.846, 0.0, -1.923], [-19.232, 0.0, -1.923], [-15.386, 0.0, -1.923], [-11.539, 0.0, -1.923], [-7.693, 4.08, 0.0], [-3.846, 4.08, 0.0], [0.0, 4.08, 0.0], [-15.386, 4.08, 0.0], [-11.539, 4.08, 0.0], [-5.77, 2.72, 0.0], [-1.923, 2.72, 0.0], [-17.309, 2.72, 0.0], [-13.462, 2.72, 0.0], [-9.616, 2.72, 0.0], [-5.77, 1.36, 1.923], [-1.923, 1.36, 1.923], [-17.309, 1.36, 1.923], [-13.462, 1.36, 1.923], [-9.616, 1.36, 1.923], [-3.846, 0.0, 1.923], [-19.232, 0.0, 1.923], [-15.386, 0.0, 1.923], [-11.539, 0.0, 1.923], [-7.693, 0.0, 1.923], [-3.846, 4.08, 3.846], [0.0, 4.08, 3.846], [-15.386, 4.08, 3.846], [-11.539, 4.08, 3.846], [-7.693, 4.08, 3.846], [-1.923, 2.72, 3.846], [-17.309, 2.72, 3.846], [-13.462, 2.72, 3.846], [-9.616, 2.72, 3.846], [-5.77, 2.72, 3.846], [-1.935, 1.376, 5.815], [-17.331, 1.365, 5.774], [-13.468, 1.351, 5.745], [-9.609, 1.34, 5.749], [-5.755, 1.362, 5.789], [-0.022, -0.006, 5.792], [-15.4, 0.014, 5.752], [-11.54, 0.004, 5.749], [-7.677, -0.009, 5.776], [-3.842, -0.018, 5.817], [-11.544, 4.063, 7.643], [-13.469, 2.726, 7.641], [-15.384, 4.087, 7.656], [-7.7, 4.041, 7.683], [-9.628, 2.704, 7.652], [-17.313, 2.751, 7.682], [-0.019, 4.099, 7.748], [-5.761, 2.694, 7.745], [-3.844, 4.09, 7.799], [-1.937, 2.704, 7.796], [-13.454, 1.354, 9.537], [-11.563, 5.431, 9.542], [-9.658, 1.328, 9.552], [-15.358, 0.016, 9.56], [-17.252, 1.387, 9.586], [-7.763, 5.4, 9.592], [-5.832, 1.275, 9.647], [-19.184, 0.076, 9.654], [-1.921, 1.384, 9.792], [-3.868, 5.404, 9.802], [-13.442, 2.712, 11.432], [-9.72, 2.689, 11.446], [-11.577, 4.075, 11.442], [-15.301, 4.097, 11.46], [-17.186, 2.747, 11.489], [-7.835, 4.039, 11.497], [-5.956, 2.642, 11.534], [-19.065, 4.146, 11.541], [-1.797, 2.873, 11.678], [-4.008, 3.929, 11.706], [-9.902, 1.396, 13.377], [-13.37, 1.419, 13.369], [-16.839, 1.444, 13.404], [-11.644, 5.355, 13.385], [-15.108, 5.378, 13.396], [-8.174, 5.334, 13.413], [-6.408, 1.365, 13.445], [-18.588, 5.399, 13.459], [-0.953, 1.627, 13.498], [-4.782, 5.178, 13.556], [-2.856, 0.686, 14.171], [-10.04, 2.015, 15.022], [-13.327, 2.03, 15.02], [-16.609, 2.058, 15.041], [-6.758, 1.988, 15.064], [-8.392, 4.732, 15.054], [-14.979, 4.768, 15.04], [-11.685, 4.746, 15.032], [-18.262, 4.811, 15.088], [-0.562, 2.137, 15.147], [-5.196, 4.7, 15.209], [-3.593, 1.908, 15.277], [-2.197, 4.884, 15.289], [-14.95, 2.926, 16.151], [-11.685, 2.905, 16.142], [-8.43, 2.891, 16.167], [-5.218, 2.881, 16.258], [-18.16, 2.978, 16.24], [-2.107, 3.038, 16.327], [-10.069, 0.161, 16.279], [-13.316, 0.178, 16.272], [-16.552, 0.209, 16.303], [-6.855, 0.152, 16.347], [-0.513, 0.263, 16.398], [-3.715, 0.198, 16.636], [-10.088, 3.784, 17.546], [-13.308, 3.798, 17.54], [-16.508, 3.828, 17.588], [-6.886, 3.789, 17.627], [-11.702, 1.101, 17.551], [-14.912, 1.119, 17.566], [-8.495, 1.099, 17.589], [-18.113, 1.155, 17.64], [-0.491, 3.861, 17.68], [-3.702, 3.782, 17.771], [-5.346, 1.126, 17.738], [-2.066, 1.164, 17.768], [-3.705, 2.017, 19.09], [-2.069, 4.729, 19.097], [-6.937, 1.998, 18.993], [-5.335, 4.707, 19.071], [-10.118, 2.004, 18.937], [-8.537, 4.72, 18.977], [-13.304, 2.012, 18.936], [-11.706, 4.721, 18.946], [-16.49, 2.025, 18.962], [-14.898, 4.733, 18.953], [-0.458, 2.033, 19.031], [-18.086, 4.75, 19.002], [-2.072, 2.904, 20.41], [-0.443, 0.204, 20.391], [-5.343, 2.896, 20.405], [-3.711, 0.185, 20.419], [-8.549, 2.901, 20.356], [-6.955, 0.187, 20.379], [-11.714, 2.896, 20.331], [-10.132, 0.184, 20.347], [-14.881, 2.905, 20.34], [-13.297, 0.185, 20.336], [-18.068, 2.916, 20.369], [-16.471, 0.196, 20.359], [-5.34, 1.081, 21.708], [-3.706, 3.801, 21.708], [-8.55, 1.082, 21.707], [-6.953, 3.801, 21.708], [-11.717, 1.082, 21.707], [-10.143, 3.802, 21.707], [-14.878, 1.082, 21.707], [-13.298, 3.802, 21.707], [-18.068, 1.081, 21.707], [-16.465, 3.801, 21.707], [-2.069, 1.081, 21.708], [-0.445, 3.801, 21.708], [-3.711, 1.977, 22.996], [-2.072, 4.698, 23.006], [-6.954, 1.976, 23.036], [-5.343, 4.706, 23.01], [-10.132, 1.98, 23.067], [-8.548, 4.702, 23.058], [-13.297, 1.979, 23.077], [-11.714, 4.707, 23.083], [-16.471, 1.967, 23.056], [-14.882, 4.698, 23.074], [-0.443, 1.958, 23.024], [-18.068, 4.686, 23.046], [-6.936, 0.165, 24.42], [-5.335, 2.895, 24.343], [-10.118, 0.16, 24.475], [-8.536, 2.883, 24.436], [-13.304, 0.151, 24.476], [-11.706, 2.882, 24.465], [-16.491, 0.139, 24.45], [-14.898, 2.87, 24.459], [-0.459, 0.13, 24.383], [-18.087, 2.852, 24.412], [-3.705, 0.145, 24.324], [-2.07, 2.873, 24.318]]}}, {"contact_face": "(110)", "contact_strains_percent": [2.7, 2.7], "area_angstrom2": 62.8, "formula": "N32Si78Zr31", "electron_barrier_eV": 0.39, "hole_barrier_eV": 0.72, "interface_energy_J_per_m2": 1.83, "rough_electron_barriers_at_the_semiconductors_upper_and_lower_faces_from_the_field_in_its_middle_eV": [0.54, 0.25], "k_mesh": [4, 4, 1], "largest_force_eV_per_angstrom": 0.052, "relaxation_settled": true, "thickest_mixed_layer_angstrom": 0.0, "contact_atoms": 63, "contact_atoms_over_3.6_angstrom_from_the_semiconductors": 41, "structure_from_the_learned_potential": {"lattice_angstrom": [[3.846, 5.44, 0.0], [-7.693, 5.44, 0.0], [1.897, -2.747, 38.053]], "species": ["Zr", "Zr", "Zr", "N", "N", "Zr", "N", "N", "Zr", "Zr", "N", "N", "N", "N", "Zr", "Zr", "Zr", "Zr", "N", "N", "N", "N", "Zr", "Si", "Si", "Si", "Si", "Si", "Si", "Si", "Si", "Si", "Si", "Si", "Si", "Si", "Si", "Si", "Si", "Si", "Si", "Si", "Si", "Si", "Si", "Si", "Si", "Si", "Si", "Si", "Si", "Si", "Si", "Si", "Si", "Si", "Si", "Si", "Si", "Si", "Si", "Si", "Si", "Si", "Si", "Si", "Si", "Si", "Si", "Si", "Si", "Si", "Si", "Si", "Si", "Si", "Si", "Si", "Si", "Si", "Si", "Si", "Si", "Si", "Si", "Si", "Si", "Si", "Si", "Si", "Si", "Si", "Si", "Si", "Si", "Si", "Si", "Si", "Si", "Si", "Si", "N", "N", "Zr", "Zr", "Zr", "Zr", "N", "N", "Zr", "N", "N", "Zr", "N", "N", "Zr", "Zr", "N", "N", "Zr", "Zr", "Zr", "Zr", "N", "N", "N", "N", "N", "N", "Zr", "Zr", "Zr", "Zr", "N", "N", "N", "N", "Zr", "Zr", "Zr", "Zr"], "cartesian_positions_angstrom": [[-4.794, 6.135, -16.503], [-0.946, 3.414, -16.47], [0.975, 6.134, -16.414], [0.993, 2.056, -16.419], [-2.884, 4.77, -16.415], [-2.871, 8.854, -16.324], [2.932, 4.798, -16.398], [-0.978, 7.471, -16.396], [2.0, 3.426, -14.837], [-3.899, 3.405, -14.834], [-3.872, 7.41, -14.804], [-5.713, 4.855, -14.799], [0.048, 4.833, -14.814], [-1.941, 1.994, -14.812], [0.05, 0.67, -14.76], [-1.944, 6.153, -14.761], [-0.942, 3.409, -13.459], [-4.793, 6.136, -13.416], [2.879, 4.847, -13.272], [-0.923, 7.41, -13.27], [1.106, 2.054, -13.237], [-3.003, 4.77, -13.236], [0.976, 6.135, -13.247], [-1.673, 8.282, -11.919], [-4.063, 9.418, -11.921], [-3.538, 4.192, -11.594], [1.644, 2.63, -11.594], [-1.894, 2.606, -11.173], [0.006, 4.221, -11.175], [-1.877, 7.031, -9.783], [-3.873, 10.663, -9.778], [-5.845, 6.664, -9.725], [-3.752, 5.591, -9.721], [1.996, 6.678, -9.371], [-0.052, 5.579, -9.368], [-5.814, 8.089, -7.77], [-3.789, 4.155, -7.772], [-1.881, 8.233, -7.755], [-3.875, 9.452, -7.756], [-1.904, 2.733, -7.584], [-0.003, 4.075, -7.587], [-1.908, 6.836, -5.813], [-5.779, 6.784, -5.796], [-1.916, 1.342, -5.717], [-3.828, 5.457, -5.796], [-0.008, -0.035, -5.813], [0.0, 5.46, -5.718], [-3.846, 4.08, -3.846], [-3.846, 9.519, -3.846], [0.0, 4.08, -3.846], [-1.923, 8.159, -3.846], [1.923, 2.72, -3.846], [-1.923, 2.72, -3.846], [-1.923, 6.8, -1.923], [-5.77, 6.8, -1.923], [-1.923, 1.36, -1.923], [-3.846, 5.44, -1.923], [0.0, 0.0, -1.923], [0.0, 5.44, -1.923], [-3.846, 4.08, 0.0], [-3.846, 9.519, 0.0], [0.0, 4.08, 0.0], [-1.923, 8.159, 0.0], [1.923, 2.72, 0.0], [-1.923, 2.72, 0.0], [-1.923, 6.8, 1.923], [-5.77, 6.8, 1.923], [-1.923, 1.36, 1.923], [-3.846, 5.44, 1.923], [0.0, 0.0, 1.923], [0.0, 5.44, 1.923], [-3.846, 4.08, 3.846], [-3.846, 9.519, 3.846], [0.0, 4.08, 3.846], [-1.923, 8.159, 3.846], [1.923, 2.72, 3.846], [-1.923, 2.72, 3.846], [-1.943, 6.778, 5.738], [-5.773, 6.808, 5.817], [-1.909, 1.368, 5.764], [-3.867, 5.426, 5.767], [-0.003, -0.014, 5.819], [0.012, 5.457, 5.739], [0.029, 4.094, 7.636], [-1.964, 8.135, 7.637], [-3.882, 4.037, 7.666], [-1.901, 2.754, 7.664], [-3.857, 9.528, 7.798], [-5.773, 8.14, 7.798], [-2.01, 6.671, 9.463], [0.068, 5.552, 9.468], [-1.853, 1.466, 9.621], [-3.936, 5.32, 9.626], [-0.016, 0.006, 9.782], [-5.776, 6.78, 9.781], [-2.105, 7.926, 11.375], [0.167, 4.294, 11.378], [-1.843, 2.812, 11.549], [-3.943, 3.968, 11.55], [-3.884, 9.547, 11.795], [-5.747, 8.112, 11.797], [-3.82, 10.141, 13.498], [-5.811, 7.522, 13.502], [-3.631, 5.985, 13.617], [1.684, 6.244, 13.619], [-1.793, 8.785, 13.741], [-0.15, 3.434, 13.743], [-1.964, 4.785, 13.946], [0.022, 7.435, 13.948], [-6.741, 6.108, 15.032], [-1.026, 1.965, 15.165], [-4.765, 4.817, 15.165], [-4.818, 8.831, 15.12], [-2.876, 7.457, 15.172], [0.932, 4.762, 15.174], [-2.896, 3.392, 15.301], [-0.973, 6.11, 15.307], [-3.848, 10.2, 16.737], [-5.788, 7.458, 16.736], [1.932, 6.07, 16.825], [-3.879, 6.15, 16.824], [-1.957, 8.865, 16.847], [0.01, 3.354, 16.848], [-1.933, 4.753, 16.925], [-0.009, 7.464, 16.925], [-0.977, 2.011, 18.428], [-4.813, 4.765, 18.428], [0.947, 4.735, 18.431], [-2.89, 7.482, 18.431], [-0.973, 6.109, 18.494], [-4.82, 8.829, 18.394], [-2.896, 3.389, 18.468], [-6.743, 6.109, 18.378], [-3.859, 10.185, 19.999], [-0.027, 7.444, 20.051], [-5.778, 7.47, 19.998], [-1.916, 4.771, 20.05], [-0.015, 3.375, 20.039], [-3.855, 6.122, 20.03], [1.908, 6.095, 20.031], [-1.932, 8.841, 20.038]]}, "structure_relaxed_in_r2scan": {"lattice_angstrom": [[3.846, 5.44, 0.0], [-7.693, 5.44, 0.0], [1.901, -2.736, 38.005]], "species": ["Zr", "Zr", "Zr", "N", "N", "Zr", "N", "N", "Zr", "Zr", "N", "N", "N", "N", "Zr", "Zr", "Zr", "Zr", "N", "N", "N", "N", "Zr", "Si", "Si", "Si", "Si", "Si", "Si", "Si", "Si", "Si", "Si", "Si", "Si", "Si", "Si", "Si", "Si", "Si", "Si", "Si", "Si", "Si", "Si", "Si", "Si", "Si", "Si", "Si", "Si", "Si", "Si", "Si", "Si", "Si", "Si", "Si", "Si", "Si", "Si", "Si", "Si", "Si", "Si", "Si", "Si", "Si", "Si", "Si", "Si", "Si", "Si", "Si", "Si", "Si", "Si", "Si", "Si", "Si", "Si", "Si", "Si", "Si", "Si", "Si", "Si", "Si", "Si", "Si", "Si", "Si", "Si", "Si", "Si", "Si", "Si", "Si", "Si", "Si", "Si", "N", "N", "Zr", "Zr", "Zr", "Zr", "N", "N", "Zr", "N", "N", "Zr", "N", "N", "Zr", "Zr", "N", "N", "Zr", "Zr", "Zr", "Zr", "N", "N", "N", "N", "N", "N", "Zr", "Zr", "Zr", "Zr", "N", "N", "N", "N", "Zr", "Zr", "Zr", "Zr"], "cartesian_positions_angstrom": [[-4.796, 6.128, -16.513], [-0.948, 3.407, -16.463], [0.974, 6.128, -16.376], [0.986, 2.051, -16.404], [-2.882, 4.763, -16.401], [-2.872, 8.847, -16.327], [2.917, 4.802, -16.392], [-0.968, 7.452, -16.389], [1.991, 3.397, -14.851], [-3.891, 3.42, -14.849], [-3.868, 7.423, -14.82], [-5.722, 4.831, -14.819], [0.041, 4.837, -14.82], [-1.941, 1.98, -14.82], [0.059, 0.661, -14.786], [-1.956, 6.152, -14.783], [-0.942, 3.403, -13.486], [-4.797, 6.13, -13.439], [2.864, 4.86, -13.275], [-0.915, 7.394, -13.275], [1.084, 2.038, -13.21], [-2.985, 4.779, -13.21], [0.975, 6.127, -13.253], [-1.666, 8.284, -11.938], [-4.082, 9.407, -11.938], [-3.543, 4.191, -11.59], [1.639, 2.624, -11.588], [-1.903, 2.604, -11.177], [-0.002, 4.211, -11.175], [-1.886, 7.025, -9.775], [-3.87, 10.663, -9.774], [-5.844, 6.669, -9.701], [-3.758, 5.58, -9.701], [1.998, 6.675, -9.372], [-0.06, 5.575, -9.369], [-5.812, 8.101, -7.766], [-3.794, 4.145, -7.768], [-1.888, 8.225, -7.753], [-3.871, 9.46, -7.753], [-1.906, 2.726, -7.584], [-0.008, 4.08, -7.584], [-1.908, 6.834, -5.81], [-5.78, 6.788, -5.796], [-1.918, 1.345, -5.714], [-3.83, 5.452, -5.796], [-0.009, -0.031, -5.808], [0.0, 5.457, -5.713], [-3.846, 4.08, -3.846], [-3.846, 9.519, -3.846], [0.0, 4.08, -3.846], [-1.923, 8.159, -3.846], [1.923, 2.72, -3.846], [-1.923, 2.72, -3.846], [-1.923, 6.8, -1.923], [-5.77, 6.8, -1.923], [-1.923, 1.36, -1.923], [-3.846, 5.44, -1.923], [0.0, 0.0, -1.923], [0.0, 5.44, -1.923], [-3.846, 4.08, 0.0], [-3.846, 9.519, 0.0], [0.0, 4.08, 0.0], [-1.923, 8.159, 0.0], [1.923, 2.72, 0.0], [-1.923, 2.72, 0.0], [-1.923, 6.8, 1.923], [-5.77, 6.8, 1.923], [-1.923, 1.36, 1.923], [-3.846, 5.44, 1.923], [0.0, 0.0, 1.923], [0.0, 5.44, 1.923], [-3.846, 4.08, 3.846], [-3.846, 9.519, 3.846], [0.0, 4.08, 3.846], [-1.923, 8.159, 3.846], [1.923, 2.72, 3.846], [-1.923, 2.72, 3.846], [-1.944, 6.775, 5.736], [-5.774, 6.812, 5.816], [-1.903, 1.372, 5.764], [-3.871, 5.425, 5.765], [-0.0, -0.015, 5.817], [0.017, 5.46, 5.738], [0.03, 4.107, 7.642], [-1.961, 8.127, 7.641], [-3.881, 4.034, 7.66], [-1.896, 2.759, 7.661], [-3.852, 9.527, 7.798], [-5.773, 8.145, 7.799], [-2.01, 6.67, 9.471], [0.076, 5.56, 9.473], [-1.845, 1.476, 9.615], [-3.936, 5.314, 9.616], [-0.014, 0.009, 9.776], [-5.768, 6.78, 9.776], [-2.097, 7.914, 11.393], [0.159, 4.315, 11.395], [-1.849, 2.793, 11.56], [-3.936, 3.995, 11.561], [-3.888, 9.555, 11.793], [-5.744, 8.111, 11.793], [-3.822, 10.161, 13.502], [-5.812, 7.503, 13.501], [-3.643, 5.984, 13.627], [1.701, 6.24, 13.626], [-1.806, 8.791, 13.744], [-0.135, 3.433, 13.744], [-1.962, 4.77, 13.95], [0.021, 7.452, 13.95], [-6.739, 6.111, 15.079], [-1.015, 1.972, 15.175], [-4.773, 4.811, 15.176], [-4.816, 8.83, 15.12], [-2.875, 7.476, 15.197], [0.934, 4.747, 15.197], [-2.895, 3.392, 15.285], [-0.972, 6.112, 15.267], [-3.845, 10.204, 16.727], [-5.79, 7.459, 16.728], [1.933, 6.072, 16.789], [-3.876, 6.15, 16.788], [-1.958, 8.866, 16.824], [0.016, 3.356, 16.825], [-1.935, 4.747, 16.903], [-0.008, 7.475, 16.903], [-0.961, 2.016, 18.398], [-4.828, 4.767, 18.399], [0.947, 4.746, 18.415], [-2.888, 7.476, 18.416], [-0.969, 6.109, 18.484], [-4.819, 8.832, 18.365], [-2.893, 3.389, 18.473], [-6.742, 6.112, 18.353], [-3.865, 10.179, 19.973], [-0.037, 7.444, 20.006], [-5.769, 7.48, 19.974], [-1.908, 4.78, 20.005], [-0.037, 3.384, 20.027], [-3.844, 6.094, 20.011], [1.902, 6.128, 20.011], [-1.906, 8.838, 20.028]]}}, {"contact_face": "(311)", "contact_strains_percent": [1.2, -5.1], "area_angstrom2": 83.7, "formula": "N45Si104Zr40", "electron_barrier_eV": 0.66, "hole_barrier_eV": 0.46, "interface_energy_J_per_m2": 1.47, "k_mesh": [4, 4, 1], "largest_force_eV_per_angstrom": 0.116, "relaxation_settled": true, "thickest_mixed_layer_angstrom": 0.0, "contact_atoms": 85, "contact_atoms_over_3.6_angstrom_from_the_semiconductors": 45, "structure_from_the_learned_potential": {"lattice_angstrom": [[7.693, 5.44, 0.0], [-7.693, 5.44, 0.0], [-0.407, -0.374, 37.164]], "species": ["N", "N", "N", "N", "N", "Zr", "Zr", "Zr", "Zr", "Zr", "N", "N", "N", "N", "N", "Zr", "Zr", "N", "Zr", "Zr", "Zr", "N", "N", "N", "N", "Si", "Si", "Si", "Si", "Si", "Si", "Si", "Si", "Si", "Si", "Si", "Si", "Si", "Si", "Si", "Si", "Si", "Si", "Si", "Si", "Si", "Si", "Si", "Si", "Si", "Si", "Si", "Si", "Si", "Si", "Si", "Si", "Si", "Si", "Si", "Si", "Si", "Si", "Si", "Si", "Si", "Si", "Si", "Si", "Si", "Si", "Si", "Si", "Si", "Si", "Si", "Si", "Si", "Si", "Si", "Si", "Si", "Si", "Si", "Si", "Si", "Si", "Si", "Si", "Si", "Si", "Si", "Si", "Si", "Si", "Si", "Si", "Si", "Si", "Si", "Si", "Si", "Si", "Si", "Si", "Si", "Si", "Si", "Si", "Si", "Si", "Si", "Si", "Si", "Si", "Si", "Si", "Si", "Si", "Si", "Si", "Si", "Si", "Si", "Si", "Si", "Si", "Si", "Si", "N", "N", "N", "N", "Zr", "Zr", "Zr", "N", "Zr", "Zr", "N", "N", "N", "N", "N", "Zr", "Zr", "Zr", "Zr", "Zr", "N", "N", "N", "N", "N", "Zr", "Zr", "Zr", "Zr", "Zr", "N", "N", "N", "N", "N", "Zr", "Zr", "Zr", "Zr", "Zr", "N", "N", "N", "N", "N", "Zr", "Zr", "Zr", "Zr", "Zr", "N", "N", "N", "N", "N", "Zr", "Zr", "Zr", "Zr", "Zr"], "cartesian_positions_angstrom": [[-1.517, 1.409, -15.825], [1.548, 1.415, -15.835], [0.015, 6.811, -15.766], [3.126, 6.797, -15.692], [-3.097, 6.798, -15.693], [-1.516, 8.248, -15.034], [1.545, 8.246, -15.031], [3.052, 2.84, -14.977], [-3.023, 2.841, -14.982], [0.015, 2.828, -14.952], [4.675, 4.329, -14.517], [-4.648, 4.33, -14.514], [0.016, 9.757, -14.477], [-1.541, 4.414, -14.418], [1.572, 4.415, -14.422], [-3.113, 5.77, -13.69], [3.147, 5.769, -13.688], [0.016, 1.497, -13.258], [6.175, 5.408, -13.268], [-6.139, 5.404, -13.261], [0.017, 5.514, -13.204], [-4.796, 7.138, -13.088], [4.826, 7.136, -13.086], [-1.565, 7.125, -13.014], [1.595, 7.125, -13.015], [0.018, 2.913, -12.149], [2.329, 2.566, -11.652], [-2.296, 2.563, -11.653], [-1.816, 8.103, -11.576], [1.848, 8.105, -11.579], [-3.959, 4.199, -11.459], [3.993, 4.199, -11.458], [0.014, 9.56, -11.304], [0.01, 5.393, -9.964], [-1.866, 6.78, -9.61], [1.885, 6.782, -9.611], [-5.672, 6.787, -9.609], [5.692, 6.787, -9.607], [-3.798, 5.415, -9.493], [3.815, 5.417, -9.496], [0.01, 0.087, -9.491], [0.007, 4.127, -7.883], [-1.901, 8.162, -7.691], [1.915, 8.162, -7.69], [1.916, 2.744, -7.72], [-1.902, 2.743, -7.718], [0.008, 9.542, -7.632], [-3.838, 4.055, -7.618], [3.853, 4.056, -7.62], [1.913, 6.791, -5.774], [-1.904, 6.791, -5.774], [-1.906, 1.379, -5.782], [1.914, 1.379, -5.783], [-3.85, 5.457, -5.746], [0.003, 0.014, -5.732], [0.004, 5.407, -5.842], [3.856, 5.456, -5.746], [-3.846, 4.08, -3.846], [0.0, 9.519, -3.846], [0.0, 4.08, -3.846], [3.846, 4.08, -3.846], [-1.923, 8.159, -3.846], [1.923, 2.72, -3.846], [1.923, 8.159, -3.846], [-1.923, 2.72, -3.846], [-1.923, 6.8, -1.923], [1.923, 1.36, -1.923], [1.923, 6.8, -1.923], [-1.923, 1.36, -1.923], [-7.693, 5.44, -1.923], [3.846, 5.44, -1.923], [-3.846, 5.44, -1.923], [0.0, 5.44, -1.923], [0.0, 9.519, 0.0], [3.846, 4.08, 0.0], [-3.846, 4.08, 0.0], [0.0, 4.08, 0.0], [1.923, 2.72, 0.0], [-1.923, 2.72, 0.0], [-1.923, 8.159, 0.0], [1.923, 8.159, 0.0], [1.923, 1.36, 1.923], [-1.923, 1.36, 1.923], [-1.923, 6.8, 1.923], [1.923, 6.8, 1.923], [3.846, 5.44, 1.923], [0.0, 5.44, 1.923], [-7.693, 5.44, 1.923], [-3.846, 5.44, 1.923], [3.846, 4.08, 3.846], [0.0, 4.08, 3.846], [0.0, 9.519, 3.846], [-3.846, 4.08, 3.846], [-1.923, 2.72, 3.846], [1.923, 8.159, 3.846], [1.923, 2.72, 3.846], [-1.923, 8.159, 3.846], [-1.926, 1.392, 5.843], [1.913, 6.781, 5.746], [1.927, 1.342, 5.746], [-1.926, 6.785, 5.733], [-0.018, 5.42, 5.782], [-3.837, 5.42, 5.782], [3.857, 5.447, 5.775], [-0.019, 0.008, 5.775], [1.915, 2.745, 7.618], [1.916, 8.184, 7.618], [-1.931, 8.136, 7.634], [-3.839, 4.056, 7.72], [-0.022, 4.055, 7.72], [-0.024, 9.516, 7.693], [3.856, 4.078, 7.693], [-1.931, 2.674, 7.883], [-1.932, 6.711, 9.494], [1.875, 1.385, 9.492], [1.952, 6.824, 9.493], [-3.944, 5.452, 9.61], [0.078, 5.451, 9.609], [-0.056, 0.02, 9.61], [3.885, 5.461, 9.612], [-1.931, 1.409, 9.966], [-1.93, 8.114, 11.309], [2.047, 2.594, 11.458], [1.78, 8.033, 11.46], [-0.097, 9.57, 11.574], [3.93, 4.13, 11.574], [0.383, 4.228, 11.649], [-4.249, 4.226, 11.65], [-1.932, 3.874, 12.139], [-0.351, 10.543, 13.014], [4.18, 5.101, 13.017], [-4.818, 5.09, 13.086], [0.952, 5.093, 13.084], [5.762, 6.721, 13.201], [-0.398, 6.816, 13.275], [-3.465, 6.82, 13.27], [-1.937, 5.281, 13.257], [2.632, 6.463, 13.685], [1.2, 1.022, 13.685], [-0.378, 2.38, 14.415], [4.203, 7.821, 14.418], [-1.933, 7.917, 14.478], [1.101, 7.902, 14.515], [2.729, 2.463, 14.514], [-1.935, 3.963, 14.957], [1.104, 3.95, 14.983], [-4.974, 3.952, 14.981], [-0.404, 9.426, 15.033], [4.228, 3.986, 15.031], [2.65, 5.434, 15.692], [-6.514, 5.433, 15.694], [5.762, 5.421, 15.768], [-0.4, 5.387, 15.818], [-3.467, 5.38, 15.832], [-0.4, 1.444, 16.487], [4.226, 6.88, 16.493], [-4.985, 6.881, 16.514], [-1.934, 6.864, 16.47], [1.119, 6.881, 16.514], [-3.457, 8.398, 17.147], [1.148, 2.968, 17.12], [-0.405, 8.401, 17.137], [2.68, 8.395, 17.14], [-1.933, 2.96, 17.127], [1.148, 9.875, 17.881], [5.76, 4.426, 17.908], [-3.472, 4.407, 17.907], [-0.398, 4.416, 17.904], [2.679, 4.439, 17.873], [-1.933, 5.926, 18.567], [-5.009, 5.929, 18.583], [1.139, 5.926, 18.584], [4.23, 5.934, 18.58], [-0.392, 0.494, 18.598], [2.687, 7.422, 19.294], [-0.395, 7.434, 19.26], [-1.93, 2.006, 19.261], [1.144, 2.015, 19.259], [-3.475, 7.425, 19.287], [-0.391, 3.46, 20.037], [-3.472, 3.452, 20.045], [2.689, 3.463, 20.026], [-1.919, 8.898, 20.029], [1.132, 8.901, 20.02], [4.247, 4.98, 20.65], [1.14, 4.98, 20.669], [-0.394, 10.437, 20.698], [-5.036, 4.978, 20.651], [-1.926, 4.977, 20.675]]}, "structure_relaxed_in_r2scan": {"lattice_angstrom": [[7.693, 5.44, 0.0], [-7.693, 5.44, 0.0], [-0.403, -0.433, 37.128]], "species": ["N", "N", "N", "N", "N", "Zr", "Zr", "Zr", "Zr", "Zr", "N", "N", "N", "N", "N", "Zr", "Zr", "N", "Zr", "Zr", "Zr", "N", "N", "N", "N", "Si", "Si", "Si", "Si", "Si", "Si", "Si", "Si", "Si", "Si", "Si", "Si", "Si", "Si", "Si", "Si", "Si", "Si", "Si", "Si", "Si", "Si", "Si", "Si", "Si", "Si", "Si", "Si", "Si", "Si", "Si", "Si", "Si", "Si", "Si", "Si", "Si", "Si", "Si", "Si", "Si", "Si", "Si", "Si", "Si", "Si", "Si", "Si", "Si", "Si", "Si", "Si", "Si", "Si", "Si", "Si", "Si", "Si", "Si", "Si", "Si", "Si", "Si", "Si", "Si", "Si", "Si", "Si", "Si", "Si", "Si", "Si", "Si", "Si", "Si", "Si", "Si", "Si", "Si", "Si", "Si", "Si", "Si", "Si", "Si", "Si", "Si", "Si", "Si", "Si", "Si", "Si", "Si", "Si", "Si", "Si", "Si", "Si", "Si", "Si", "Si", "Si", "Si", "Si", "N", "N", "N", "N", "Zr", "Zr", "Zr", "N", "Zr", "Zr", "N", "N", "N", "N", "N", "Zr", "Zr", "Zr", "Zr", "Zr", "N", "N", "N", "N", "N", "Zr", "Zr", "Zr", "Zr", "Zr", "N", "N", "N", "N", "N", "Zr", "Zr", "Zr", "Zr", "Zr", "N", "N", "N", "N", "N", "Zr", "Zr", "Zr", "Zr", "Zr", "N", "N", "N", "N", "N", "Zr", "Zr", "Zr", "Zr", "Zr"], "cartesian_positions_angstrom": [[-1.521, 1.425, -15.834], [1.547, 1.437, -15.845], [0.018, 6.83, -15.768], [3.117, 6.81, -15.685], [-3.1, 6.805, -15.679], [-1.529, 8.257, -15.023], [1.554, 8.241, -14.988], [3.057, 2.821, -14.95], [-3.035, 2.84, -14.974], [0.012, 2.832, -14.917], [4.674, 4.352, -14.513], [-4.656, 4.357, -14.515], [0.015, 9.771, -14.471], [-1.554, 4.432, -14.424], [1.585, 4.433, -14.435], [-3.121, 5.752, -13.641], [3.161, 5.749, -13.652], [0.015, 1.502, -13.252], [6.19, 5.414, -13.261], [-6.159, 5.411, -13.253], [0.014, 5.505, -13.24], [-4.816, 7.139, -13.101], [4.839, 7.133, -13.105], [-1.579, 7.124, -13.017], [1.604, 7.127, -13.02], [0.012, 2.957, -12.138], [2.314, 2.566, -11.646], [-2.293, 2.562, -11.655], [-1.832, 8.1, -11.568], [1.854, 8.102, -11.568], [-3.967, 4.182, -11.463], [3.986, 4.184, -11.462], [0.009, 9.529, -11.318], [0.008, 5.369, -9.959], [-1.872, 6.765, -9.618], [1.888, 6.766, -9.617], [-5.681, 6.782, -9.613], [5.697, 6.785, -9.616], [-3.812, 5.406, -9.498], [3.829, 5.407, -9.498], [0.007, 0.074, -9.498], [0.008, 4.124, -7.872], [-1.907, 8.152, -7.7], [1.918, 8.152, -7.699], [1.911, 2.74, -7.717], [-1.896, 2.742, -7.718], [0.006, 9.534, -7.635], [-3.835, 4.047, -7.619], [3.848, 4.049, -7.619], [1.912, 6.791, -5.774], [-1.904, 6.791, -5.774], [-1.906, 1.375, -5.783], [1.912, 1.373, -5.783], [-3.848, 5.456, -5.75], [0.002, 0.009, -5.735], [0.004, 5.408, -5.841], [3.856, 5.456, -5.749], [-3.846, 4.08, -3.846], [0.0, 9.519, -3.846], [0.0, 4.08, -3.846], [3.846, 4.08, -3.846], [-1.923, 8.159, -3.846], [1.923, 2.72, -3.846], [1.923, 8.159, -3.846], [-1.923, 2.72, -3.846], [-1.923, 6.8, -1.923], [1.923, 1.36, -1.923], [1.923, 6.8, -1.923], [-1.923, 1.36, -1.923], [-7.693, 5.44, -1.923], [3.846, 5.44, -1.923], [-3.846, 5.44, -1.923], [0.0, 5.44, -1.923], [0.0, 9.519, 0.0], [3.846, 4.08, 0.0], [-3.846, 4.08, 0.0], [0.0, 4.08, 0.0], [1.923, 2.72, 0.0], [-1.923, 2.72, 0.0], [-1.923, 8.159, 0.0], [1.923, 8.159, 0.0], [1.923, 1.36, 1.923], [-1.923, 1.36, 1.923], [-1.923, 6.8, 1.923], [1.923, 6.8, 1.923], [3.846, 5.44, 1.923], [0.0, 5.44, 1.923], [-7.693, 5.44, 1.923], [-3.846, 5.44, 1.923], [3.846, 4.08, 3.846], [0.0, 4.08, 3.846], [0.0, 9.519, 3.846], [-3.846, 4.08, 3.846], [-1.923, 2.72, 3.846], [1.923, 8.159, 3.846], [1.923, 2.72, 3.846], [-1.923, 8.159, 3.846], [-1.925, 1.398, 5.846], [1.921, 6.784, 5.752], [1.921, 1.345, 5.752], [-1.926, 6.79, 5.736], [-0.014, 5.429, 5.783], [-3.839, 5.428, 5.783], [3.865, 5.448, 5.775], [-0.023, 0.008, 5.776], [1.913, 2.753, 7.623], [1.924, 8.192, 7.622], [-1.928, 8.143, 7.639], [-3.833, 4.062, 7.719], [-0.023, 4.062, 7.718], [-0.017, 9.528, 7.704], [3.853, 4.089, 7.703], [-1.928, 2.681, 7.88], [-1.93, 6.727, 9.505], [1.89, 1.395, 9.504], [1.941, 6.835, 9.503], [-3.935, 5.458, 9.617], [0.074, 5.455, 9.62], [-0.051, 0.035, 9.623], [3.882, 5.476, 9.622], [-1.93, 1.432, 9.968], [-1.93, 8.152, 11.327], [2.049, 2.619, 11.47], [1.785, 8.058, 11.47], [-0.084, 9.583, 11.575], [3.921, 4.142, 11.572], [0.375, 4.241, 11.66], [-4.234, 4.237, 11.652], [-1.931, 3.848, 12.142], [-0.34, 10.561, 13.025], [4.17, 5.117, 13.027], [-4.798, 5.105, 13.108], [0.937, 5.111, 13.112], [5.76, 6.74, 13.25], [-0.416, 6.828, 13.272], [-3.453, 6.832, 13.264], [-1.934, 5.3, 13.258], [2.614, 6.498, 13.66], [1.2, 1.056, 13.648], [-0.365, 2.375, 14.434], [4.188, 7.814, 14.445], [-1.935, 7.914, 14.48], [1.101, 7.895, 14.521], [2.736, 2.45, 14.524], [-1.931, 3.975, 14.926], [1.117, 3.968, 14.983], [-4.976, 3.989, 14.958], [-0.391, 9.43, 15.031], [4.22, 4.007, 14.997], [2.657, 5.44, 15.694], [-6.513, 5.444, 15.688], [5.756, 5.419, 15.776], [-0.399, 5.384, 15.842], [-3.466, 5.373, 15.854], [-0.393, 1.436, 16.475], [4.226, 6.878, 16.483], [-4.991, 6.881, 16.501], [-1.932, 6.863, 16.463], [1.129, 6.886, 16.497], [-3.45, 8.385, 17.123], [1.138, 2.959, 17.104], [-0.414, 8.392, 17.124], [2.689, 8.383, 17.122], [-1.932, 2.952, 17.121], [1.148, 9.872, 17.868], [5.762, 4.412, 17.918], [-3.478, 4.402, 17.911], [-0.394, 4.41, 17.899], [2.681, 4.434, 17.855], [-1.926, 5.902, 18.546], [-5.008, 5.91, 18.57], [1.134, 5.897, 18.582], [4.235, 5.923, 18.557], [-0.397, 0.478, 18.594], [2.689, 7.385, 19.283], [-0.392, 7.408, 19.221], [-1.929, 1.97, 19.24], [1.155, 1.978, 19.228], [-3.472, 7.387, 19.27], [-0.391, 3.428, 20.018], [-3.461, 3.42, 20.035], [2.681, 3.436, 20.017], [-1.909, 8.866, 20.015], [1.127, 8.874, 20.016], [4.241, 4.931, 20.641], [1.145, 4.94, 20.656], [-0.391, 10.395, 20.675], [-5.025, 4.936, 20.637], [-1.93, 4.942, 20.664]]}}], "notes_on_the_results": {"notes": ["the search could add or remove atoms at the chemical potentials given, as if from a reservoir, and the interface energy includes what that gained; had the two crystals been their only source, with pure elements left over, the same cells would give 2.39 J/m², or less if those elements reacted in turn"]}, "run_times": ["structure search with the learned potential PET-MAD, 8 runs (95 to 274 atoms): 361 to 749 s each on 16 vCPUs (AMD EPYC, Intel Xeon).", "r²SCAN relaxation in our DFT code, 3 runs (141 to 189 atoms): 111 to 162 s each on 16 vCPUs (AMD EPYC, Intel Xeon).", "r²SCAN single point in our DFT code (152 atoms): 339 s on 16 vCPUs (AMD EPYC).", "r²SCAN relaxation in our DFT code (274 atoms): 656 s on 60 vCPUs (AMD EPYC).", "r²SCAN single point in our DFT code (274 atoms): 285 s on 60 vCPUs (AMD EPYC).", "r²SCAN single point in our DFT code, 2 runs (141 to 189 atoms): 94 to 180 s each on 16 vCPUs (AMD EPYC)."]}